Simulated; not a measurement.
{"formula": "PtCu3", "space_group": "Pm-3m", "property": "Raman spectrum", "method": {"name": "harmonic modes at Γ, from force constants by perturbation theory in r²SCAN", "program": "The DFT code, with our own scripts for the modes and their symmetries", "known_error": "In our tests on 8 metals, half of 23 measured Raman lines were met within 2.1%, but three were 13 to 15% off."}, "notes": ["The k-points can move a metal's low modes far: in our tests a denser mesh raised one by half in one metal, and made a large imaginary one real in another.", "The values leave out spin–orbit coupling."], "values": {"lines_allowed_by_symmetry": 0, "strongest_line_cm-1": null, "strongest_line_percent_of_area": null, "strongest_line_efficiency_1e-9_per_cm_per_sr": 0, "total_efficiency_1e-9_per_cm_per_sr": 0, "lines": [], "optical_modes_by_where_symmetry_allows_them": {"infrared": "2T1u", "neither Raman nor infrared": "T2u"}}, "structure": {"cell": {"a": 3.684}, "sites": [["Pt", "1a", 0, 0, 0], ["Cu", "3c", 0, 0.5, 0.5]], "relaxed_in": "r²SCAN", "starting_structure": "a calculated one from the Materials Project"}, "ground_state": {"method": "r²SCAN", "program": "dft", "energy_above_hull_meV_per_atom": 0, "magnetic_order": "none"}, "notes_on_the_results": {"notes": ["There is no first-order Raman line. Weaker scattering by pairs of phonons isn't calculated.", "A separate calculation of its harmonic spectrum, by frozen waves, found no imaginary mode at its own wavevectors."]}, "run_times": {"this_property": ["r²SCAN DFPT Γ-point phonons with their ground state (4 atoms, 4,394 k-points): 4.5 min on 16 vCPUs (AMD EPYC)."]}}